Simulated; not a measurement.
{"formula": "CrBr3", "space_group": "R-3", "property": "the optical frequencies, with the atoms that move in each", "method": {"name": "lattice dynamics at Γ, starting from the crystal as relaxed in PBE", "program": "our DFT code", "run_in": "PBE", "as_run": ["Our DFT code calculated the vibrations at Γ by perturbation theory in PBE, for the relaxed crystal, in its magnetic order."], "in_general": "The harmonic frequencies at the zone centre of the primitive cell are calculated in the ground state's own method and magnetic order, for a metal or an insulator. They leave out the longitudinal shift, anharmonicity and the rest of the zone, so they can't show that a crystal is stable. Against 15 or more crystals' measurements, r²SCAN's and HSE06's highest frequency was typically 2 or 3% off, more if soft. Our DFT code gives the force constants, or VASP the forces on displaced atoms, from which our own scripts take them. The scripts impose the crystal's symmetry and the acoustic sum rule, and find the modes.", "caveats": ["It is sometimes given in P3, a subgroup of this structure's R-3."]}, "notes": ["Our DFT code calculated the vibrations at Γ by perturbation theory in PBE, for the relaxed crystal, in its magnetic order."], "caution": "Some of these results are doubtful; see the notes after them.", "structure": {"cell": {"a": 6.441, "c": 21.339}, "sites": [["Cr", "6c", 0, 0, 0.1666], ["Br", "18f", -0.0258, 0.3076, 0.0993]], "relaxed_in": "PBE", "starting_structure": "a measured one from the Crystallography Open Database"}, "values": {"lowest_optical_vibration_at_Γ_in_cm⁻¹": 64, "highest_vibration_at_Γ_without_the_longitudinal_shift_in_cm⁻¹": 290}, "notes_on_the_results": {"notes": ["Optical vibrations at Γ in cm⁻¹, each with the element that has the largest share of its kinetic energy: 64 (×2, 100% Br), 71 (97% Br), 91 (100% Br), 99 (×2, 96% Br), 113 (77% Br), 132 (×2, 91% Br), 140 (×2, 94% Br), 145 (×2, 100% Br), 169 (100% Br), 170 (100% Br), 220 (77% Cr), 236 (×2, 78% Cr), 259 (×2, 86% Cr), 290 (80% Cr). In a polar crystal these are the transverse frequencies.", "Each element's frequency in cm⁻¹, if one of its atoms moved in every primitive cell, all in step, with the other atoms held, as a root mean square over sites and directions: Cr 230 and Br 127. The root mean square of all the frequencies at Γ, with the three acoustic ones as zero, is 159 cm⁻¹."], "on_the_method": {"caveats": ["Its layers, chains or molecules are all but unbound in this functional, so its volume probably depends on where the relaxation stopped."]}}, "run_times": {"this_calculation": ["Our DFT code, PBE DFPT Γ-point phonons with their ground state (8 atoms, 81 k-points, spin-polarised): 74 s on 16 vCPUs (Intel Xeon)."]}}